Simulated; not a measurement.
{"material": "amorphous SiO₂/largely crystalline HfO₂ with an oxide layer of 75% Sc and 25% In", "family": "dipole layers between amorphous silica and largely crystalline hafnia", "design": {"dopant": "Sc", "codopant": "In", "share": 25}, "added_cations_1e14_per_cm2": {"In": 1.81, "Sc": 5.44}, "method": "Learned potentials made this structure. NEP89 quenched the two films, and PET-MAD relaxed them, and then, with every mass set to 25 u, melted the middle of the stack at 5000 K, held it at 3200 K for 4.5 ps, cooled it to 1400 K in 9 ps and then to 100 K, and relaxed it. r²SCAN at 500 eV (PAW, Γ point, dipole correction) then relaxed it for up to 12 steps, towards 0.12 eV/Å. Atoms tagged 0 stayed where the potentials put them, and those tagged 2 moved as one body. The undoped stacks' and crystalline oxides' values were calculated beforehand in the DFT code, with the same PAW files. A threshold shift is the vacuum step of a blank, which is the same stack with a layer of HfO₂, less this stack's.", "check_against_measurements": "This method missed its check: for six elements, differences between mean shifts were 0.32 V off, where 0.25 was allowed and predicting no change gives 0.44. That supports a large change's direction, and not its size. The other quantities are unchecked. No measured shift was compared for In. Measured with Sc alone, in other stacks: −0.05 V for a whole film of its oxide, with fixed charge taken out (Adachi et al., ECS Transactions 11(4), 157, 2007).", "limits": "There is no silicon channel, gate metal or fixed charge, and the layer was put at the interface by hand. The potentials have no explicit long-range electrostatics. PET-MAD's energies favour large dipoles more than r²SCAN's do, so it probably exaggerates differences between layers. The slab's free faces can set its gap. The melt's height is fixed by an assumed volume for each oxide, which the added thickness mostly repeats.", "note": "This is one small glass. Its step scatters from glass to glass by 0.6 to 1.2 V, depending on the layer, so only the mean of many is a prediction. A state's shares are as the DFT code divides it among the atoms, and another division would give other shares.", "zero_of_the_shifts": "The blank only adds HfO₂ to HfO₂, which should shift nothing, yet its vacuum step lies 0.26 ± 0.05 V from that of the stack with no layer, for an unknown cause. So the zero of these shifts is unsure by about that much, and those from the blank were mostly more negative than the measured ones. This layer's mean shift is negative from the blank and positive from the stack with no layer, so the calculation doesn't show which way it moves a threshold.", "threshold_shift_of_all_cells_V": {"mean": -0.006, "standard_error": 0.071, "cells": 124, "mean_from_the_stack_with_no_layer": 0.261}, "r2SCAN": {"vacuum_step_hafnia_less_silica_eV": -1.772, "slab_gap_eV": 3.531, "highest_filled_state_shares": {"O": 0.94, "Si": 0.03, "Hf": 0.0, "In": 0.0, "Sc": 0.02}, "lowest_empty_state_shares": {"O": 0.51, "Si": 0.01, "Hf": 0.11, "In": 0.28, "Sc": 0.08}, "threshold_shift_V": 0.279, "largest_force_left_eV_per_angstrom": 0.081, "dopants": {"In": {"effective_coordination_number": 3.93, "oxygen_bond_angstrom": 2.087, "share_of_its_oxygens_on_Si": 0.12, "share_of_its_oxygens_on_Hf": 0.62}, "Sc": {"effective_coordination_number": 4.57, "oxygen_bond_angstrom": 2.062, "share_of_its_oxygens_on_Si": 0.29, "share_of_its_oxygens_on_Hf": 0.58}}, "Si_O_Si_bridges": 44, "oxygens_on_one_Si": 8, "O_O_bonds": 0}, "HSE06_on_that_structure": {"vacuum_step_hafnia_less_silica_eV": -1.896, "slab_gap_eV": 4.699}, "structure_from_the_learned_potentials": {"cell_angstrom": [10.5, 10.5, 29.0], "elements": "O Si Si O O Si Si O O Si O O Si O O O O O Si O O O O O O O O O Si O O Si O O O Si Si O O O Si O O O Si O O Si O O Si Si Si O Si O O O O Si O O Si Si Si O Si Si O O O O Hf Hf O Hf Hf O O O Hf Hf O O O O O O O O O O Hf O O O Hf Hf Hf O O O O O O Hf O Hf O O O O O O O O O Hf Hf Hf O O O Hf O O O Hf O O Hf Hf Hf O O Hf O O Hf O O Hf O Hf In In O Sc O Sc O O Sc O O O Sc O Sc O O O O Sc", "tags": "10001011111010010011000010101010111011110000100001011100011010100010011012111211221212221212222112122111222112121122222121111112121121222211112211111111111111111111", "positions_angstrom": [[10.132, 10.49, 10.208], [2.773, 7.508, 6.195], [5.548, 6.995, 6.999], [3.584, 1.217, 7.94], [2.99, 1.654, 10.497], [3.217, 6.475, 8.705], [0.095, 4.599, 10.591], [3.13, 3.527, 12.49], [4.611, 10.057, 9.775], [4.7, 9.486, 11.326], [8.207, 2.545, 9.253], [2.497, 7.604, 7.794], [0.457, 8.173, 13.313], [8.548, 8.969, 6.037], [0.393, 4.509, 6.773], [0.273, 9.667, 12.692], [6.854, 7.806, 7.511], [10.115, 5.268, 9.136], [4.11, 1.078, 9.463], [5.486, 8.185, 11.901], [9.142, 8.653, 8.607], [6.147, 5.694, 6.237], [2.276, 0.732, 5.807], [8.913, 0.657, 7.574], [1.331, 3.582, 10.265], [10.33, 0.14, 5.43], [10.239, 1.743, 12.335], [8.212, 4.478, 7.481], [9.961, 0.259, 11.842], [4.796, 1.503, 5.657], [9.137, 3.977, 11.122], [2.027, 4.667, 6.727], [3.009, 6.845, 10.258], [5.352, 6.205, 13.623], [5.369, 2.066, 9.808], [0.05, 9.358, 9.027], [5.337, 3.681, 9.634], [4.787, 6.994, 18.368], [5.638, 0.173, 12.036], [3.118, 9.208, 11.554], [6.69, 4.342, 6.938], [7.545, 0.778, 5.313], [4.416, 7.71, 6.042], [2.776, 3.269, 6.317], [7.114, 0.593, 11.49], [5.593, 3.934, 8.08], [2.401, 5.958, 5.759], [9.656, 5.201, 7.589], [9.346, 6.672, 6.978], [8.328, 10.413, 12.378], [8.824, 0.057, 6.042], [2.78, 3.232, 10.95], [2.148, 8.013, 11.001], [1.03, 8.427, 9.907], [1.202, 10.078, 6.135], [2.55, 5.073, 8.215], [4.798, 6.534, 8.359], [0.463, 5.064, 12.083], [3.918, 4.163, 10.165], [6.364, 1.635, 6.07], [6.588, 4.298, 10.461], [6.475, 1.238, 7.653], [7.813, 3.257, 10.649], [3.366, 1.736, 6.424], [7.773, 1.135, 8.636], [0.888, 9.844, 7.725], [5.56, 7.804, 13.533], [8.456, 7.984, 7.303], [6.737, 3.186, 5.825], [4.426, 8.69, 14.286], [7.39, 0.207, 9.925], [1.851, 8.677, 5.541], [4.676, 3.146, 19.57], [4.587, 2.177, 23.261], [6.4, 0.204, 16.005], [7.946, 3.291, 19.528], [1.038, 8.724, 19.566], [2.836, 1.029, 23.685], [9.505, 9.504, 15.913], [0.757, 1.718, 18.2], [2.834, 10.094, 22.157], [6.339, 10.093, 22.156], [2.638, 7.416, 19.66], [4.586, 3.43, 21.679], [4.694, 1.82, 17.973], [6.339, 8.72, 23.626], [9.837, 8.719, 23.637], [8.097, 8.682, 21.674], [3.125, 4.496, 15.343], [2.834, 6.281, 23.686], [6.275, 9.596, 19.88], [4.587, 0.705, 21.87], [9.834, 4.839, 22.162], [8.086, 5.958, 21.866], [6.337, 1.028, 23.684], [2.843, 2.123, 19.646], [8.312, 8.589, 19.486], [4.586, 7.428, 23.258], [3.01, 5.878, 18.371], [1.078, 8.682, 21.674], [8.089, 3.432, 21.677], [8.443, 1.664, 18.515], [1.614, 4.365, 17.813], [8.104, 9.813, 17.982], [1.085, 0.709, 21.868], [2.833, 4.841, 22.164], [4.585, 5.955, 21.871], [1.156, 3.329, 19.453], [1.204, 8.268, 14.741], [6.338, 3.47, 23.632], [4.54, 4.451, 17.905], [8.088, 0.708, 21.866], [6.999, 6.243, 16.197], [9.912, 9.863, 20.102], [1.085, 3.43, 21.682], [2.832, 8.721, 23.626], [6.336, 6.28, 23.684], [8.088, 2.175, 23.259], [6.336, 4.842, 22.161], [6.409, 5.747, 17.968], [4.587, 8.68, 21.674], [6.329, 1.996, 19.866], [2.808, 9.953, 19.954], [8.302, 6.423, 14.684], [9.912, 6.342, 15.927], [6.292, 4.581, 19.97], [9.816, 4.113, 19.918], [8.088, 7.428, 23.257], [1.157, 9.725, 17.734], [9.832, 3.468, 23.635], [9.656, 0.613, 17.332], [2.714, 0.72, 18.158], [1.083, 7.429, 23.258], [2.837, 4.644, 20.045], [9.833, 6.276, 23.686], [9.836, 10.09, 22.159], [9.836, 1.024, 23.687], [1.084, 5.956, 21.87], [4.424, 8.612, 19.507], [10.095, 7.741, 18.62], [9.528, 7.444, 13.457], [0.373, 8.021, 16.497], [2.836, 3.47, 23.637], [1.085, 2.175, 23.264], [4.459, 10.078, 15.705], [7.568, 3.234, 15.637], [5.533, 3.263, 15.031], [10.101, 3.584, 13.18], [1.458, 7.407, 12.301], [4.328, 4.516, 13.769], [4.273, 9.735, 17.852], [7.474, 6.897, 19.104], [6.488, 0.587, 18.332], [8.736, 1.485, 15.742], [1.953, 6.836, 16.991], [0.34, 3.614, 14.947], [7.919, 10.065, 14.849], [7.438, 3.954, 17.639], [1.183, 4.971, 15.895], [3.087, 1.124, 16.16], [7.045, 8.205, 14.186], [8.324, 4.486, 14.141], [7.336, 2.182, 11.763], [4.084, 3.008, 16.329]]}, "structure_after_r2SCAN": {"cell_angstrom": [10.5, 10.5, 29.0], "elements": "O Si Si O O Si Si O O Si O O Si O O O O O Si O O O O O O O O O Si O O Si O O O Si Si O O O Si O O O Si O O Si O O Si Si Si O Si O O O O Si O O Si Si Si O Si Si O O O O Hf Hf O Hf Hf O O O Hf Hf O O O O O O O O O O Hf O O O Hf Hf Hf O O O O O O Hf O Hf O O O O O O O O O Hf Hf Hf O O O Hf O O O Hf O O Hf Hf Hf O O Hf O O Hf O O Hf O Hf In In O Sc O Sc O O Sc O O O Sc O Sc O O O O Sc", "tags": "10001011111010010011000010101010111011110000100001011100011010100010011012111211221212221212222112122111222112121122222121111112121121222211112211111111111111111111", "positions_angstrom": [[10.113, 10.483, 10.164], [2.773, 7.508, 6.195], [5.548, 6.995, 6.999], [3.584, 1.217, 7.94], [2.911, 1.513, 10.435], [3.217, 6.475, 8.705], [0.047, 4.525, 10.547], [2.962, 3.334, 12.402], [4.597, 9.981, 9.685], [4.676, 9.376, 11.209], [8.155, 2.542, 9.273], [2.497, 7.604, 7.794], [0.401, 8.069, 13.209], [8.548, 8.969, 6.037], [0.393, 4.509, 6.773], [0.252, 9.577, 12.615], [6.854, 7.806, 7.511], [10.115, 5.268, 9.136], [4.085, 1.006, 9.439], [5.435, 8.013, 11.632], [9.142, 8.653, 8.607], [6.147, 5.694, 6.237], [2.276, 0.732, 5.807], [8.913, 0.657, 7.574], [1.213, 3.444, 10.171], [10.33, 0.14, 5.43], [10.189, 1.647, 12.236], [8.212, 4.478, 7.481], [9.922, 0.161, 11.789], [4.796, 1.503, 5.657], [9.058, 3.973, 11.088], [2.027, 4.667, 6.727], [3.009, 6.81, 10.254], [5.326, 5.933, 13.287], [5.327, 2.001, 9.813], [0.05, 9.358, 9.027], [5.265, 3.616, 9.612], [4.622, 6.643, 18.041], [5.626, 0.018, 11.982], [3.094, 9.183, 11.5], [6.69, 4.342, 6.938], [7.545, 0.778, 5.313], [4.416, 7.71, 6.042], [2.776, 3.269, 6.317], [7.082, 0.509, 11.44], [5.593, 3.934, 8.08], [2.401, 5.958, 5.759], [9.656, 5.201, 7.589], [9.346, 6.672, 6.978], [8.293, 10.299, 12.309], [8.824, 0.057, 6.042], [2.658, 3.086, 10.853], [2.131, 7.976, 10.965], [1.015, 8.4, 9.885], [1.202, 10.078, 6.135], [2.55, 5.073, 8.215], [4.798, 6.534, 8.359], [0.456, 4.951, 12.038], [3.814, 4.032, 10.113], [6.364, 1.635, 6.07], [6.473, 4.229, 10.513], [6.475, 1.238, 7.653], [7.727, 3.225, 10.673], [3.366, 1.736, 6.424], [7.773, 1.135, 8.636], [0.888, 9.844, 7.725], [5.465, 7.534, 13.23], [8.456, 7.984, 7.303], [6.737, 3.186, 5.825], [4.288, 8.331, 13.996], [7.376, 0.164, 9.883], [1.851, 8.677, 5.541], [4.508, 2.777, 19.242], [4.402, 1.774, 22.928], [6.173, -0.129, 15.729], [7.782, 2.948, 19.195], [0.871, 8.344, 19.256], [2.651, 0.625, 23.352], [9.318, 9.177, 15.648], [0.587, 1.377, 17.879], [2.649, 9.691, 21.824], [6.154, 9.69, 21.822], [2.478, 7.046, 19.363], [4.402, 3.027, 21.346], [4.519, 1.453, 17.656], [6.154, 8.317, 23.292], [9.652, 8.316, 23.304], [7.913, 8.279, 21.341], [3.013, 4.237, 15.123], [2.65, 5.878, 23.353], [6.086, 9.236, 19.538], [4.402, 0.302, 21.537], [9.649, 4.436, 21.828], [7.901, 5.554, 21.533], [6.153, 0.625, 23.351], [2.669, 1.761, 19.32], [8.123, 8.241, 19.161], [4.401, 7.024, 22.924], [2.862, 5.524, 18.07], [0.894, 8.278, 21.341], [7.904, 3.029, 21.344], [8.283, 1.336, 18.183], [1.478, 4.008, 17.512], [7.93, 9.481, 17.67], [0.901, 0.305, 21.535], [2.648, 4.438, 21.831], [4.4, 5.552, 21.538], [0.989, 2.971, 19.126], [1.167, 8.154, 14.626], [6.153, 3.066, 23.299], [4.393, 4.088, 17.593], [7.904, 0.305, 21.532], [6.889, 5.994, 15.908], [9.737, 9.488, 19.778], [0.901, 3.027, 21.348], [2.648, 8.317, 23.292], [6.152, 5.876, 23.351], [7.904, 1.772, 22.926], [6.152, 4.438, 21.828], [6.242, 5.409, 17.638], [4.403, 8.277, 21.341], [6.171, 1.643, 19.525], [2.625, 9.589, 19.634], [8.164, 6.202, 14.387], [9.774, 6.031, 15.611], [6.12, 4.221, 19.641], [9.649, 3.758, 19.603], [7.903, 7.024, 22.924], [0.969, 9.382, 17.453], [9.647, 3.064, 23.302], [9.494, 0.29, 17.017], [2.523, 0.371, 17.834], [0.898, 7.025, 22.925], [2.672, 4.273, 19.724], [9.648, 5.873, 23.353], [9.652, 9.686, 21.826], [9.652, 0.621, 23.353], [0.899, 5.553, 21.537], [4.244, 8.256, 19.164], [9.909, 7.378, 18.323], [9.468, 7.346, 13.309], [0.175, 7.706, 16.25], [2.652, 3.067, 23.304], [0.901, 1.771, 22.93], [4.236, 9.737, 15.388], [7.484, 2.962, 15.312], [5.423, 3.008, 14.764], [10.024, 3.434, 13.055], [1.431, 7.315, 12.225], [4.243, 4.292, 13.566], [4.021, 9.344, 17.502], [7.298, 6.543, 18.788], [6.326, 0.252, 17.982], [8.533, 1.148, 15.44], [1.748, 6.5, 16.75], [0.082, 3.307, 14.873], [7.74, 9.79, 14.595], [7.303, 3.642, 17.31], [1.054, 4.693, 15.65], [2.901, 0.801, 15.839], [6.928, 7.952, 13.89], [8.185, 4.276, 13.845], [7.295, 2.093, 11.758], [3.938, 2.665, 16.021]]}, "run_times": ["melt and quench of 2 cells with the learned potential PET-MAD, 64 runs (164 atoms): 2,433 to 5,319 s each on 4 vCPUs (AMD EPYC, Intel Xeon).", "r²SCAN relaxation, 126 runs (164 atoms): 102 to 1,076 s each on 16 vCPUs (AMD EPYC, Intel Xeon).", "HSE06 single point, 4 runs (164 atoms): 652 to 1,494 s each on 16 vCPUs (AMD EPYC, Intel Xeon)."]}